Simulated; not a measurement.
{"formula": "YSi2", "space_group": "P6/mmm", "property": "the formation energy and the cohesive energy", "method": {"name": "the RPA on formation and cohesion, starting from the crystal as relaxed in r²SCAN", "program": "VASP 6.6.1", "as_run": ["VASP calculated the energy by the RPA, with exact exchange, on r²SCAN's orbitals, for the structure that r²SCAN relaxed, and moved no atom."], "by_quantity": ["formation energy, cohesive energy: RPA"], "in_general": "Exact exchange plus correlation in the random-phase approximation (RPA), on r²SCAN's orbitals, for the relaxed crystal, its elements and most free atoms, without vibrations. It takes metals and magnets. In our tests it missed 41 measured formation enthalpies by 0.05 eV per atom on average, and r²SCAN by 0.07. Twelve light insulators' cohesive energies were 0.1 to 0.4 eV per atom below the measurements in Goldzak et al. (2022). VASP gives the exchange and correlation energies. In a second check, our DFT code repeats them for the crystal and most elements, but no free atom. Our own scripts combine and extrapolate runs with several cutoffs, k-meshes, boxes and frozen cores.", "caveats": ["The error is judged from the changes with the k-mesh and from tests against a second program. The cohesive energy's error also has an allowance for the free atoms, which is largest, and partly a guess, for an open d shell. Both errors leave out the RPA's own error.", "The RPA's orbitals, r²SCAN's and not PBEsol's, were chosen here partly because they matched measured energies and volumes slightly better, in tests that may have included this crystal.", "The real crystal lacks some of its Si. This is the ideal structure, with none missing."]}, "notes": ["VASP calculated the energy by the RPA, with exact exchange, on r²SCAN's orbitals, for the structure that r²SCAN relaxed, and moved no atom.", "The exact exchange has a correction for the frozen outer core of Si, from separate runs with and without those shells in the valence.", "The error is judged from the changes with the k-mesh and from tests against a second program. The cohesive energy's error also has an allowance for the free atoms, which is largest, and partly a guess, for an open d shell. Both errors leave out the RPA's own error. Between two forms of one formula the elements cancel, which usually leaves an error of 0.01 to 0.025 eV per atom. The calculations went as far as 128 k-points for YSi₂, with reduced cutoffs on the finest mesh."], "structure": {"cell": {"a": 4.066, "c": 4.002}, "sites": [["Y", "1a", 0, 0, 0], ["Si", "2d", "1/3", "2/3", 0.5]], "relaxed_in": "r²SCAN", "starting_structure": "a calculated one from the Materials Project"}, "values": {"formation_energy_by_the_RPA_in_eV_per_atom": -0.5, "cohesive_energy_by_the_RPA_in_eV_per_atom": 4.9}, "notes_on_the_results": {"notes": ["Formation energy by the RPA: −0.50 ± 0.04 eV per atom, from hcp Y (space group P6_3/mmc) and Si (space group Fd-3m), whose energies were found beforehand. Solid Y and Si are as r²SCAN+rVV10 relaxed them.", "r²SCAN itself gives a formation energy of −0.548 eV per atom. From the RPA's forms of the elements, without the false moments that it gives metallic Y, it would give about −0.56.", "Cohesive energy by the RPA: 4.90 ± 0.10 eV per atom, from free atoms, without zero-point motion. For comparison, it gives 4.3 ± 0.3 for hcp Y and 4.46 for Si, in eV per atom.", "r²SCAN itself gives a cohesive energy of 5.03 eV per atom."], "on_the_method": {"uncertainty_of_the_calculation": {"formation energy": "0.04 eV per atom", "cohesive energy": "0.1 eV per atom"}}}, "run_times": {"this_calculation": ["Choice of k-meshes: 1 s on 4 vCPUs (Intel Xeon).", "VASP, r²SCAN ground state (3 atoms, 18×18×18 k-mesh): 2.5 min on 16 vCPUs (Intel Xeon).", "VASP, RPA@r²SCAN total energy with its ground state (3 atoms, 3×3×3 k-mesh, 460 eV cutoff, all bands, 307 eV response cutoff): 4.0 min on 16 vCPUs (Intel Xeon).", "VASP, EXX@r²SCAN energy with its ground state, 2 runs (3 atoms, 3×3×3 k-mesh): 26 to 31 s each on 16 vCPUs (AMD EPYC).", "VASP, RPA@r²SCAN total energy at reduced cutoffs with its ground state, 3 runs (3 atoms, 380 eV cutoff, bands to 196 eV, 133 eV response cutoff): from 47 s (3×3×3 k-mesh) to 3.7 min (128 k-points) on 16 vCPUs, summing to 6.1 min.", "Together these used 3.6 vCPU-hours."]}}